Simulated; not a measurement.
{"formula": "Zr3Pt3Zn2Al", "space_group": "Amm2", "property": "Bader charges", "method": {"name": "r²SCAN, with Bader's analysis of the density", "program": "our DFT code", "known_error": "In our tests on over 100 crystals, our DFT code's and VASP's mean charges of an element differed by 0.01 e in the median, and by about 0.3 e at most, in perchlorates, where our DFT code's match a calculation with all the electrons."}, "notes": ["A Bader charge is not an oxidation state: in a salt it's usually smaller, and in an alloy it also counts how the atoms share the space.", "Our own script averages the atoms' charges, and gives any maximum of the density on a bond between two like atoms of a non-metal or metalloid to those atoms.", "Electrons between the atoms, as in an electride, count as an atom's unless the density has a maximum there.", "The values leave out spin–orbit coupling."], "structure": {"cell": {"a": 3.559, "b": 12.473, "c": 7.094}, "sites": [["Zr", "2a", 0, 0, 0], ["Zr", "4d", 0, 0.2033, 0.4111], ["Pt", "2a", 0, 0, 0.6004], ["Pt", "4e", 0.5, 0.163, 0.1138], ["Zn", "4e", 0.5, 0.1336, 0.739], ["Al", "2b", 0.5, 0, 0.3521]], "relaxed_in": "r²SCAN", "starting_structure": "a calculated one from the Open Quantum Materials Database"}, "values": {"mean_charges_e": {"Zr": 1.75, "Pt": -2.33, "Zn": 0.0, "Al": 1.72}, "mean_basin_volumes_Å3": {"Zr": 13.7, "Pt": 26.5, "Zn": 14.5, "Al": 7.7}}, "ground_state": {"method": "r²SCAN", "program": "our DFT code", "energy_above_hull_meV_per_atom": 3, "magnetic_order": "none"}, "run_times": {"this_property": ["Our DFT code, r²SCAN single point with Bader charges (9 atoms, 576 k-points): 55 s on 4 vCPUs (AMD EPYC)."]}}